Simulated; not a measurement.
{"formula": "KLaO2", "space_group": "R-3m", "property": "electronic permittivity and Born charges", "method": {"name": "HSE06 perturbation theory, with the ions held, on the structure from r²SCAN", "program": "dft", "known_error": "In our tests of HSE06 on 19 crystals without moments, the electronic permittivity was typically 2% from the measured one, and at worst 35% too low."}, "notes": ["The indices and the reflectance, at normal incidence, hold well below the gap and above the vibrations, and the polarisability is by Clausius and Mossotti's relation. A single permittivity is a mean over directions, and the single index and the reflectance follow from the mean electronic permittivity. The principal indices are listed lowest first, and the birefringence is their spread.", "Tensors have x along a and y in the plane of a and b, and a Born tensor is that of the atom at its site's listed position, with a row for each direction of the field.", "The structure's stability wasn't tested in HSE06.", "The remaining notes are on the crystal's structure and ground state.", "The gap in r²SCAN is typically 20 to 30% too narrow, by our tests."], "values": {"electronic_permittivity": 3.3, "refractive_index": 1.82, "principal_refractive_indices": [1.701, 1.871, 1.871], "birefringence": 0.171, "reflectance_below_the_gap": 0.084, "electronic_polarisability_Å3_per_formula_unit": 7.7, "electronic_permittivity_tensor": [[3.5, 0, 0], [0, 3.5, 0], [0, 0, 2.89]], "born_charges_e": [{"site": "K", "mean": 1.17, "tensor": [[1.04, 0, 0], [0, 1.04, 0], [0, 0, 1.44]]}, {"site": "La", "mean": 3.77, "tensor": [[4.42, 0, 0], [0, 4.42, 0], [0, 0, 2.46]]}, {"site": "O", "mean": -2.47, "tensor": [[-2.73, 0, 0], [0, -2.73, 0], [0, 0, -1.95]]}]}, "structure": {"cell": {"a": 3.717, "c": 18.651}, "sites": [["K", "3a", 0, 0, 0], ["La", "3b", 0, 0, 0.5], ["O", "6c", 0, 0, 0.2311]], "relaxed_in": "r²SCAN", "starting_structure": "a measured one from the Crystallography Open Database"}, "ground_state": {"method": "r²SCAN", "program": "dft", "energy_above_hull_meV_per_atom": 0, "magnetic_order": "none"}, "run_times": {"this_property": ["HSE06 single point (4 atoms, 32 k-points): 3 s on 16 vCPUs (AMD EPYC).", "HSE06 DFPT permittivity and Born charges with their ground state (4 atoms, 32 k-points, 32-point k-mesh for the field's response in a reduced basis, 400-point k-mesh for the sum of the electric susceptibility, 48-point k-mesh for the exact exchange in that response): 4.0 min on 16 vCPUs (AMD EPYC).", "Together these used 65 vCPU-minutes."]}}